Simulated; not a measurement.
{"formula": "Ti2Rh3Pt3", "space_group": "Pmmm", "property": "electric field gradients and quadrupole couplings", "method": {"name": "r²SCAN", "program": "dft", "known_error": "These runs use's own PAW data, which differ from the ground state's."}, "notes": ["The gradients are for atoms at rest. Vzz is the tensor's principal value of largest size. A coupling is the size of eQVzz/h, for the isotope's tabulated quadrupole moment Q (Stone, IAEA, INDC(NDS)-0833, 2021). A site's number counts its element's sites in the structure's order.", "Spin–orbit coupling is left out, which can move the gradients at and beside Pt. In our tests it moved some heavy elements' by next to nothing, and Bi's in Bi₂Se₃ by over half."], "caution": "Some of these results are doubtful; see the notes after them.", "structure": {"cell": {"a": 3.866, "b": 3.896, "c": 7.664}, "sites": [["Ti", "2q", 0, 0, 0.2446], ["Rh", "1b", 0.5, 0, 0], ["Rh", "1d", 0.5, 0, 0.5], ["Rh", "1e", 0, 0.5, 0], ["Pt", "1g", 0, 0.5, 0.5], ["Pt", "2t", 0.5, 0.5, 0.2481]], "relaxed_in": "r²SCAN", "starting_structure": "a calculated one from the Alexandria database"}, "values": {"sites": {"Ti": {"Vzz_1e21_V_per_m2": 0.04, "asymmetry": 0.72, "isotope": "49Ti", "quadrupole_coupling_size_MHz": 0.24, "highest_NQR_line_MHz": 0.049}, "Rh1": {"Vzz_1e21_V_per_m2": -3.2, "asymmetry": 0.01}, "Rh2": {"Vzz_1e21_V_per_m2": -2.84, "asymmetry": 0.06}, "Rh3": {"Vzz_1e21_V_per_m2": -2.85, "asymmetry": 0.12}, "Pt1": {"Vzz_1e21_V_per_m2": -6.56, "asymmetry": 0.39, "Vzz_axis": "along a"}, "Pt2": {"Vzz_1e21_V_per_m2": -6.15, "asymmetry": 0.21, "Vzz_axis": "along c"}}}, "ground_state": {"method": "r²SCAN", "program": "dft", "energy_above_hull_meV_per_atom": 0, "magnetic_order": "none"}, "notes_on_the_results": {"notes": ["By Löwdin's projections in the DFT code, Pt1's d orbitals hold 8.89 electrons, and dxy + dx²−y² − (dxz + dyz)/2 − dz² is +0.03, with z along the axis of Vzz; Pt2's d orbitals hold 8.86 electrons, and dxy + dx²−y² − (dxz + dyz)/2 − dz² is +0.03, with z along the axis of Vzz. These counts move charge from anions to cations, so they compare only between sites with like neighbours, and to about 0.03 electron. A positive imbalance makes Vzz more positive, but uneven p orbitals, which aren't counted, often outweigh it.", "The gradient at Pt1 and Pt2 is what is left of large parts that cancel.", "At Ti, Rh1, Rh2 and Rh3, a coarser mesh of k-points may change the gradient by up to a quarter, or by 0.04 × 10²¹ V/m² where it is small.", "We haven't compared a gradient at Pt1 and Pt2 with measurement, so the known error doesn't cover it."]}, "run_times": {"this_property": ["r²SCAN single point with electric field gradients (8 atoms, 3,468 k-points): 2.8 min on 4 vCPUs (Intel Xeon).", "r²SCAN single point with electric field gradients on a coarser k-mesh as a check (8 atoms, 1,568 k-points): 32 s on 4 vCPUs (Intel Xeon).", "r²SCAN single point (8 atoms, 800 k-points): 36 s on 4 vCPUs (AMD EPYC).", "Together these used 16 vCPU-minutes."]}}